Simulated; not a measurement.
{"formula": "SnNTe", "space_group": "P2_1/c", "property": "electronic permittivity and Born charges", "method": {"name": "HSE06 perturbation theory, with the ions held, on the structure from r²SCAN+rVV10", "program": "dft", "known_error": "In our tests of HSE06 on 19 crystals without moments, the electronic permittivity was typically 2% from the measured one, and at worst 35% too low."}, "notes": ["The values leave out spin–orbit coupling.", "The remaining notes are on the crystal's structure and ground state.", "Without spin–orbit coupling, a narrow gap in r²SCAN+rVV10 of a compound of Sb, Te, Hg or Tl can be too wide as well as too narrow.", "With spin–orbit coupling a gap in r²SCAN+rVV10 is usually too narrow, so it needn't be nearer the real one than the gap without."], "caution": "Some of these results are doubtful; see the notes after them.", "values": {"electronic_permittivity": null, "refractive_index": null, "principal_refractive_indices": null, "birefringence": null, "reflectance_below_the_gap": null, "electronic_polarisability_Å3_per_formula_unit": null, "electronic_permittivity_tensor": null, "born_charges_e": null}, "structure": {"cell": {"a": 9.762, "b": 4.502, "c": 9.012, "beta": 102.69}, "sites": [["Sn", "4e", 0.1399, 0.2483, 0.4075], ["N", "4e", 0.4854, 0.0978, 0.9638], ["Te", "4e", 0.1641, 0.7505, 0.164]], "relaxed_in": "r²SCAN+rVV10", "starting_structure": "a calculated one from the Alexandria database"}, "ground_state": {"method": "r²SCAN+rVV10", "program": "dft", "energy_above_hull_meV_per_atom": 77, "magnetic_order": "none"}, "notes_on_the_results": {"notes": ["Those differ slightly, which adds to the error of any difference between the runs, and can by itself fail a check.", "The numbers that follow are only as calculated, and are too unsure to count as results. The response to a field didn't converge with the k-points of our usual mesh, and no finer one was run.", "Electronic permittivity ε∞, with the ions held: 20.64 along b, and from 3.96 to 20.84 in the plane of a and c, with a mean of 15.15. Well below the gap and above the vibrations, the mean gives a refractive index of 3.892, and the birefringence is 2.576. Light that passes straight through the layers has indices of 4.543 and 4.548, which differ by 0.005.", "Born charges in e, as means over directions: Sn +5.09 (principal values +0.89, +7.15 and +7.23), N −0.04, Te −5.05 (principal values −7.23, −7.10 and −0.82).", "Where the gap without exact exchange is narrow or closed, as it is here, HSE06's electronic permittivity can be far off.", "The structure's stability wasn't tested in HSE06. In r²SCAN+rVV10 a vibration at Γ is imaginary, at 29i cm⁻¹."]}, "run_times": {"this_property": ["HSE06 single point (12 atoms, 24 k-points): 31 s on 16 vCPUs (Intel Xeon).", "HSE06 DFPT permittivity and Born charges with their ground state (12 atoms, 24 k-points): 23 min on 32 vCPUs (Intel Xeon).", "r²SCAN DFPT permittivity and Born charges with their ground state (12 atoms, 24 k-points): 93 s on 16 vCPUs (Intel Xeon).", "r²SCAN DFPT permittivity and Born charges with their ground state (12 atoms, 100 k-points, 440-point k-mesh for the density and further k-points of its own for the field's response): 11 min on 16 vCPUs (AMD EPYC).", "Together these used 15 vCPU-hours."]}}